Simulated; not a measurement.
{"formula": "InSnBr2Cl", "space_group": "Imm2", "property": "Bader charges", "method": {"name": "r²SCAN+rVV10, with Bader's analysis of the density", "program": "our DFT code", "known_error": "In our tests on over 100 crystals, our DFT code's and VASP's mean charges of an element differed by 0.01 e in the median, and by about 0.3 e at most, in perchlorates, where our DFT code's match a calculation with all the electrons."}, "notes": ["A Bader charge is not an oxidation state: in a salt it's usually smaller, and in an alloy it also counts how the atoms share the space.", "Our own script averages the atoms' charges, and gives any maximum of the density on a bond between two like atoms of a non-metal or metalloid to those atoms.", "The values leave out spin–orbit coupling."], "caution": "The crystal's structure or ground state is in some doubt; see the notes after the results.", "values": {"mean_charges_e": {"In": 0.9, "Sn": 1.01, "Br": -0.62, "Cl": -0.67}, "mean_basin_volumes_Å3": {"In": 23.2, "Sn": 25.2, "Br": 34.7, "Cl": 27.8}}, "structure": {"cell": {"a": 4.346, "b": 9.436, "c": 7.104}, "sites": [["In", "2a", 0, 0, 0], ["Sn", "2a", 0, 0, 0.4136], ["Br", "4d", 0, 0.2923, 0.8294], ["Cl", "2b", 0, 0.5, 0.2903]], "relaxed_in": "r²SCAN+rVV10", "starting_structure": "a calculated one, made by putting other elements into a structure from the Materials Project or the Crystallography Open Database and relaxing it with the learned potential PET-OMat"}, "ground_state": {"method": "r²SCAN+rVV10", "program": "our DFT code", "energy_above_hull_meV_per_atom": 47, "magnetic_order": "none"}, "notes_on_the_results": {"notes": ["The remaining notes are on the crystal's structure and ground state.", "The crystal's relaxation began in space group P1 with 5 atoms in the primitive cell, and ended within 0.03 Å of the higher symmetry of space group Imm2.", "At its size, the gap in r²SCAN+rVV10 is typically 20 to 40% too narrow, by our tests, and can be under half the real one."]}, "run_times": {"this_property": ["Our DFT code, r²SCAN+rVV10 single point with Bader charges (5 atoms, 294 k-points): 45 s on 4 vCPUs (Intel Xeon)."]}}